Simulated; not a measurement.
{"formula": "BaMg2Ga2N4", "space_group": "Cm", "property": "band gap under pressure", "method": {"name": "r²SCAN, from cells of slightly less and more volume with the shape and atoms relaxed, at 0 K", "program": "dft", "known_error": "In our tests of r²SCAN on nine mostly stiff crystals without moments, the gap's dE/d ln V was on average 1.0 eV from the measured one and its dE/dP 7 meV per GPa, though a soft crystal's error per GPa can be many times that."}, "notes": ["The remaining notes are on the crystal's structure and ground state.", "The gap in r²SCAN is typically 20 to 30% too narrow, by our tests."], "values": {"gap_slope_with_pressure_meV_per_GPa": 48.2, "gap_slope_with_log_volume_eV": -6.19, "least_direct_gap_slope_with_log_volume_eV": -6.19, "hydrostatic_bulk_modulus_GPa": 128}, "structure": {"cell": {"a": 11.835, "b": 3.412, "c": 8.397, "beta": 134.81}, "sites": [["Ba", "2a", 0, 0, 0], ["Mg", "2a", 0.1766, 0, 0.5504], ["Mg", "2a", 0.636, 0, 0.8142], ["Ga", "2a", 0.3692, 0, 0.1799], ["Ga", "2a", 0.813, 0, 0.4547], ["N", "2a", 0.2498, 0, 0.8574], ["N", "2a", 0.3962, 0, 0.6272], ["N", "2a", 0.5958, 0, 0.3595], ["N", "2a", 0.7859, 0, 0.1969]], "relaxed_in": "r²SCAN", "starting_structure": "a calculated one, made by putting other elements into a structure from the Materials Project or the Crystallography Open Database and relaxing it with the learned potential PET-OMat"}, "ground_state": {"method": "r²SCAN", "program": "dft", "energy_above_hull_meV_per_atom": 0, "band_gap_eV": 2.49, "magnetic_order": "none"}, "notes_on_the_results": {"notes": ["With 2% less and more volume (steps of 0.02 in ln V), and the shape and atoms relaxed, the pressure changes by +2.68 and −2.46 GPa, which is a bulk modulus of 128 GPa. Each 1% of volume changes a by 0.36%, b by 0.28% and c by 0.36%, and the angles too.", "The r²SCAN gap changes by +122 meV when squeezed and by −126 meV when stretched, so dE/d ln V is −6.19 eV and dE/dP is 48.2 meV per GPa.", "The gap stays direct, so the least direct gap has nearly the same slope."]}, "run_times": {"this_property": ["r²SCAN relaxation in a fixed cell, 7 runs (9 atoms, 375 k-points): from 10 s (1 step) to 19 s (4 steps) on 16 vCPUs (AMD EPYC), summing to 1.9 min.", "r²SCAN single point with band energies, 3 runs (9 atoms, 81 k-points, bands at 64 k-points): 16 to 17 s each on 4 vCPUs (AMD EPYC), summing to 50 s.", "Together these used 34 vCPU-minutes."]}}